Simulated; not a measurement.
{"formula": "KYZnBr6", "space_group": "P-31c", "property": "band gap", "method": {"name": "HSE06, without phonons or spin–orbit coupling, but for the values that name the coupling", "program": "dft"}, "notes": ["The change that spin–orbit coupling makes to the gap is from HSE06 made self-consistent with it."], "structure": {"cell": {"a": 7, "c": 13.859}, "sites": [["K", "2b", 0, 0, 0], ["Y", "2c", "1/3", "2/3", 0.25], ["Zn", "2d", "2/3", "1/3", 0.25], ["Br", "12i", 0.0181, 0.3784, 0.6378]], "relaxed_in": "r²SCAN+rVV10", "starting_structure": "a calculated one from the Alexandria database"}, "values": {"band_gap_eV": 4.76, "gap_type": "direct", "valence_top_at": "Γ", "conduction_bottom_at": "Γ", "least_direct_gap_eV": 4.76, "band_gap_with_spin_orbit_eV": 4.6, "least_direct_gap_with_spin_orbit_eV": 4.6}, "ground_state": {"method": "r²SCAN+rVV10", "program": "dft", "energy_above_hull_meV_per_atom": 49, "band_gap_eV": 3.99, "magnetic_order": "none"}, "notes_on_the_results": {"on_the_method": {"known_error": "In our tests on ten ionic halides to which it gave 4 to 6 eV, HSE06 was 1.1 to 2.6 eV narrower than the measured band gap."}}, "run_times": {"this_property": ["HSE06 single point with band energies (18 atoms, 12 k-points, bands at 4 k-points): 40 s on 16 vCPUs (Intel Xeon).", "r²SCAN+SOC single point with band energies (18 atoms, 12 k-points, with a search for the band edges over many further k-points): 21 s on 16 vCPUs (AMD EPYC).", "HSE06+SOC single point (18 atoms, 12 k-points): 1.7 min on 16 vCPUs (Intel Xeon).", "r²SCAN single point, 2 runs (18 atoms): 17 s (32 k-points) and 22 s (75 k-points) on 4 vCPUs (Intel Xeon).", "r²SCAN single point with band energies, 2 runs (18 atoms, 32 k-points): 14 s (bands at 16 k-points) and 15 s (bands at 28 k-points) on 16 vCPUs (Intel Xeon).", "Together these used 54 vCPU-minutes."]}}